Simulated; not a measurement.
{"formula": "CaMgAl3", "space_group": "I-4m2", "property": "electric field gradients and quadrupole couplings", "method": {"name": "r²SCAN", "program": "dft", "known_error": "In our tests on 74 crystals, 83 quadrupole couplings of various elements lay typically 10% from the measured ones, and within 25% four times in five, though small ones can be far off."}, "notes": ["The gradients are for atoms at rest. Vzz is the tensor's principal value of largest size. A coupling is the size of eQVzz/h, for the isotope's tabulated quadrupole moment Q (Stone, IAEA, INDC(NDS)-0833, 2021). A site's number counts its element's sites in the structure's order."], "caution": "Some of these results are doubtful; see the notes after them.", "structure": {"cell": {"a": 4.352, "c": 11.75}, "sites": [["Ca", "2a", 0, 0, 0], ["Mg", "2c", 0, 0.5, 0.25], ["Al", "2d", 0, 0.5, 0.75], ["Al", "4e", 0, 0, 0.3915]], "relaxed_in": "r²SCAN", "starting_structure": "a calculated one from the Open Quantum Materials Database"}, "values": {"sites": {"Ca": {"Vzz_1e21_V_per_m2": 1.11, "asymmetry": 0.0, "isotope": "43Ca", "quadrupole_coupling_size_MHz": 1.1, "highest_NQR_line_MHz": 0.235}, "Mg": {"Vzz_1e21_V_per_m2": -0.88, "asymmetry": 0.0, "isotope": "25Mg", "quadrupole_coupling_size_MHz": 4.25, "highest_NQR_line_MHz": 1.28}, "Al1": {"Vzz_1e21_V_per_m2": -0.45, "asymmetry": 0.0, "Vzz_axis": "along c", "isotope": "27Al", "quadrupole_coupling_size_MHz": 1.61, "highest_NQR_line_MHz": 0.482}, "Al2": {"Vzz_1e21_V_per_m2": -1.02, "asymmetry": 0.52, "Vzz_axis": "along c (towards a neighbouring Al)", "isotope": "27Al", "quadrupole_coupling_size_MHz": 3.61, "highest_NQR_line_MHz": 1.03}}}, "ground_state": {"method": "r²SCAN", "program": "dft", "energy_above_hull_meV_per_atom": 23, "magnetic_order": "none"}, "notes_on_the_results": {"notes": ["By Löwdin's projections, Al1's p orbital along the axis of Vzz holds 0.83 electrons, and the two across it 0.85 each on average; Al2's p orbital along the axis of Vzz holds 0.87 electrons, and the two across it 0.92 each on average. These counts move charge from anions to cations, so they compare only between sites with like neighbours, and to about 0.03 electron. In our tests an imbalance of under 0.2 electron followed the gradient poorly.", "At Ca and Mg, a coarser mesh of k-points may change the gradient by up to a quarter, or by 0.04 × 10²¹ V/m² where it is small."]}, "run_times": {"this_property": ["r²SCAN single point with electric field gradients (5 atoms, 4,000 k-points): 9 s on 16 vCPUs (AMD EPYC).", "r²SCAN single point with electric field gradients (5 atoms, 1,728 k-points): 12 s on 4 vCPUs (AMD EPYC).", "r²SCAN single point (5 atoms, 864 k-points): 10 s on 4 vCPUs (AMD EPYC).", "Together these used 3.9 vCPU-minutes."]}}